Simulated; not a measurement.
{"formula": "Ca5InGa2", "space_group": "I4/mcm", "property": "Bader charges", "method": {"name": "r²SCAN, with Bader's analysis of the density", "program": "our DFT code", "known_error": "In our tests on over 100 crystals, our DFT code's and VASP's mean charges of an element differed by 0.01 e in the median, and by about 0.3 e at most, in perchlorates, where our DFT code's match a calculation with all the electrons."}, "notes": ["Sites are numbered by element in the order of the structure's list, and are given only where an element's atoms differ by 0.05 e or more.", "A Bader charge is not an oxidation state: in a salt it's usually smaller, and in an alloy it also counts how the atoms share the space.", "Our own script averages the atoms' charges, and gives any maximum of the density on a bond between two like atoms of a non-metal or metalloid to those atoms.", "Electrons between the atoms, as in an electride, count as an atom's unless the density has a maximum there."], "structure": {"cell": {"a": 8.052, "c": 14.996}, "sites": [["Ca", "4c", 0, 0, 0], ["Ca", "16l", 0.1792, 0.6792, 0.1399], ["In", "4a", 0, 0, 0.25], ["Ga", "8h", 0.3919, 0.8919, 0]], "relaxed_in": "r²SCAN", "starting_structure": "a calculated one from the Alexandria database"}, "values": {"mean_charges_e": {"Ca": 1.29, "In": -2.84, "Ga": -1.82}, "charges_of_unlike_sites_e": {"Ca1": 1.25, "Ca2": 1.3}, "mean_basin_volumes_Å3": {"Ca": 17.7, "In": 70.3, "Ga": 42.2}}, "ground_state": {"method": "r²SCAN", "program": "our DFT code", "energy_above_hull_meV_per_atom": 0, "magnetic_order": "none"}, "run_times": {"this_property": ["Our DFT code, r²SCAN single point with Bader charges (16 atoms, 200 k-points): 11 s on 16 vCPUs (AMD EPYC)."]}}